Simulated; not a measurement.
{"formula": "CsAmNb2O7", "space_group": "Pmc2_1", "property": "effective masses", "method": {"name": "r²SCAN without spin–orbit coupling or phonons, as the bare bands' conductivity masses, averaged over each edge's carriers at 300 K", "program": "The DFT code and BoltzTraP2 26.3.1"}, "notes": ["A carrier's mass is the harmonic mean over directions.", "The distance to the next band is the least at one k-point, among the states within 0.1 eV of the edge.", "A density-of-states mass is that of one band with both spins which would hold as many carriers.", "The moments are held in their order, which a real crystal may have lost at 300 K. Another order, even of nearly the same energy, can halve or double a heavy mass.", "Values are capped at 50 mₑ. A heavier mass is only rough, and the interpolation's noise can make it far too light.", "In reality an actinide's 5f bands are much changed by spin–orbit coupling and by correlation, which are left out, so the figures for any edge that is made of them are only a rough guide.", "Coordinates of k are in the reciprocal axes of the conventional cell.", "The remaining notes are on the crystal's structure and ground state.", "Nearly all the compounds of Am from which the hull is built are copies of like elements' compounds, so a missing competing phase is likelier than usual.", "A partly filled 5f shell has several states in r²SCAN, and a calculation can end in one that is up to 0.1 eV per atom above the lowest, with another gap and another ranking of the magnetic orders. In our tests against measurement, r²SCAN bound trivalent americium too weakly, by about 0.8 eV for each Am atom, and tetravalent by 0.4. So it can make americium divalent where it really isn't.", "The ground state's moments on americium are the spins alone, without the orbital moments that spin–orbit coupling brings. In trivalent americium, the usual kind, the orbital moment cancels the spin, so americium may really have no moment.", "r²SCAN puts the filled 5f levels of americium too high and the empty ones too low, so the real gap may be much wider than r²SCAN's, as it was by 1.5 to 2 eV in our tests of three dioxides.", "r²SCAN can choose the wrong magnetic order, or give one to a crystal that really has none."], "caution": "Some of these results are doubtful; see the notes after them.", "structure": {"cell": {"a": 11.345, "b": 5.426, "c": 5.457}, "sites": [["Cs", "2a", 0, 0.2391, 0], ["Am", "2b", 0.5, 0.2451, 0.0222], ["Nb", "4c", 0.2985, 0.2495, 0.4881], ["O", "2b", 0.5, 0.1778, 0.4602], ["O", "4c", 0.1445, 0.2936, 0.4963], ["O", "4c", 0.312, 0.058, 0.1698], ["O", "4c", 0.3536, 0.4614, 0.7645]], "relaxed_in": "r²SCAN", "starting_structure": "a guess, made by putting other elements into another crystal's structure, with its cell estimated from like compounds, by learned potentials and a fit to DFT's volumes"}, "values": {"electron_mass_mₑ": 7.2, "electron_masses_by_direction_mₑ": {"along b": 4.7, "along c": 5.0, "along a": "over 50"}, "electron_density_of_states_mass_mₑ": 6.8, "effective_density_of_conduction_states_at_300_K_per_cm3": 4.5e+20, "conduction_bottom_at": "zone-boundary point k = (0, 0.5, 0.5)", "distance_to_the_next_conduction_band_of_its_spin_eV": 0.0, "distance_to_the_conduction_bottom_of_the_other_spin_eV": 0.51, "hole_mass_mₑ": 7.2, "hole_masses_by_direction_mₑ": {"along c": 3.0, "along b": 12, "along a": "over 50"}, "hole_density_of_states_mass_mₑ": 4.7, "effective_density_of_valence_states_at_300_K_per_cm3": 2.5e+20, "valence_top_at": "zone-boundary point k = (0.5, 0, 0)", "distance_to_the_next_valence_band_of_its_spin_eV": 0.02, "distance_to_the_valence_top_of_the_other_spin_eV": 2.05}, "ground_state": {"method": "r²SCAN", "program": "dft", "energy_above_hull_meV_per_atom": 15, "magnetic_order": "ferromagnetic", "kind_of_order_is_decided_in_this_method": false}, "notes_on_the_results": {"notes": ["Electrons, whose edge lies at the zone-boundary point k = (0, 0.5, 0.5): 4.72 mₑ along b, 4.95 along c and 9200 along a, with a harmonic mean of 7.24. Their density-of-states mass, that of one band with both spins which would hold as many carriers as all their valleys do, is 6.84 mₑ. Two bands of one spin meet at the edge, to within 5 meV. The other spin's edge lies about 0.51 eV higher.", "Holes, whose edge lies at the zone-boundary point k = (0.5, 0, 0): 3.00 mₑ along c, 11.7 along b and 33000 along a, with a harmonic mean of 7.16. Their density-of-states mass, that of one band with both spins which would hold as many carriers as all their valleys do, is 4.67 mₑ. At the edge's own wavevector, the next band of its spin lies 0.11 eV lower. Among the states within 0.1 eV of the edge, that vertical distance falls to about 0.02 eV. The other spin's edge lies about 2.05 eV lower.", "HSE06 puts the conduction bottom at Γ, so the electrons' masses may differ from these.", "HSE06 puts the valence top at Γ, so the holes' masses may differ from these.", "The gap of these bands, 0.55 eV, is well under HSE06's, 2.70, so their edges may be other states than the real ones, or have other shapes.", "The remaining notes are on the crystal's structure and ground state.", "The magnetic order is undecided, since the lowest states are too close to rank with confidence."], "on_the_method": {"known_error": "We have no test on magnets or on bands as narrow as its electrons' and holes', whose masses depend strongly on the functional, and whose real carriers often hop as small polarons."}}, "run_times": {"this_property": ["r²SCAN single point with band energies, 5 runs (22 atoms, 128 k-points, spin-polarised): from 1.9 min (bands at 40 k-points) to 16 min (bands at 320 k-points) on 16 vCPUs (Intel Xeon), summing to 33 min.", "BoltzTraP2, band interpolation and Boltzmann transport (22 atoms, 8 bands, 164 irreducible k-points): 5 s on 4 vCPUs (Intel Xeon).", "Together these used 8.8 vCPU-hours."]}}